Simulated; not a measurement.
{"formula": "Mn4AuGeN2", "space_group": "P-6m2", "property": "Mössbauer parameters", "of": {"nucleus": "197Au"}, "method": {"name": "r²SCAN", "program": "dft", "known_error": "Those of linear gold(I) were 11 to 38% too small, and those of square-planar gold(III) up to 1.9 mm/s off, most of all where the measured one is near zero. These runs use the DFT code's usual PAW data, as the ground state did."}, "notes": ["The hyperfine field rests on the calculated magnetic order, leaves out its orbital and dipolar parts, which can be as large, and isn't given as a value. It has hardly been tested at this nucleus, and may be several times off.", "Spin–orbit coupling is left out, which can move the gradients at and beside Au. In our tests it moved some heavy elements' by next to nothing, and Bi's in Bi₂Se₃ by over half.", "The gradients are those of the magnetic state, whose order, uneven filling of the orbitals or slight distortion can give a site a gradient or an asymmetry that the structure's symmetry forbids.", "The remaining notes are on the crystal's structure and ground state.", "r²SCAN can give a metal moments that are too large, or that the real one lacks, and can choose the wrong order.", "r²SCAN's large moments on Mn made several metals' volumes over 5% too large in our tests."], "caution": "The crystal's structure or ground state is in some doubt; see the notes after the results.", "values": {"sites": {"Au": {"isomer_shift_mm_per_s": null, "quadrupole_splitting_mm_per_s": -0.84, "Vzz_1e21_V_per_m2": -7.36, "asymmetry": 0.71, "Vzz_axis": "along c", "contact_hyperfine_field_T": null}}}, "structure": {"cell": {"a": 2.998, "c": 12.982}, "sites": [["Mn", "2g", 0, 0, 0.3441], ["Mn", "2h", "1/3", "2/3", 0.1691], ["Au", "1a", 0, 0, 0], ["Ge", "1d", "1/3", "2/3", 0.5], ["N", "2i", "2/3", "1/3", 0.2565]], "relaxed_in": "r²SCAN", "starting_structure": "a calculated one from the Open Quantum Materials Database"}, "ground_state": {"method": "r²SCAN", "program": "dft", "energy_above_hull_meV_per_atom": 61, "magnetic_order": "antiferromagnetic"}, "notes_on_the_results": {"notes": ["The parameters are for atoms at rest. Velocities are for the γ ray of 77.3 keV. The splitting has the sign of eQVzz, for the ground level's tabulated quadrupole moment Q of +547 mb (Stone, IAEA, INDC(NDS)-0833, 2021).", "At Au the isomer shift comes out as +2.00 mm/s.", "At Au, a coarser mesh of k-points changes the quadrupole splitting by 0.05 mm/s.", "At Au the calculation gives a contact hyperfine field of size 125.3 T.", "By Löwdin's projections in the DFT code, Au's d orbitals hold 9.71 electrons, and dxy + dx²−y² − (dxz + dyz)/2 − dz² is +0.04, with z along the axis of Vzz. These counts move charge from anions to cations, so they compare only between sites with like neighbours, and to about 0.03 electron. A positive imbalance makes Vzz more positive, but uneven p orbitals, which aren't counted, often outweigh it.", "The isomer shift is against a source in Pt, from the density at the nucleus by a straight line that is fitted to the measured shifts of 12 sites. It misses those by nearly a fifth of their range, so the shift isn't given as a value.", "The remaining notes are on the crystal's structure and ground state.", "In its magnetic order, a distortion strains the crystal by up to 0.8% and shifts atoms by up to 0.09 Å, which is averaged out in the structure that is given."]}, "run_times": {"this_property": ["r²SCAN single point with electric field gradients (16 atoms, 952 k-points, spin-polarised): 89 s on 16 vCPUs (Intel Xeon).", "r²SCAN single point with electric field gradients on a coarser k-mesh as a check (16 atoms, 462 k-points, spin-polarised): 67 s on 16 vCPUs (Intel Xeon).", "r²SCAN single point (16 atoms, 648 k-points, spin-polarised): 53 s on 16 vCPUs (AMD EPYC).", "Together these used 56 vCPU-minutes."]}}